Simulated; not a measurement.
{"formula": "NaCeP2O7", "space_group": "Pnma", "property": "refractive index and optical absorption", "method": {"name": "r²SCAN+U by independent particles, moved to HSE06's gap, without excitons, local fields, phonons or spin–orbit coupling", "program": "dft", "known_error": "We have no test on magnets, and in our tests on 54 other crystals with direct gaps over 1.2 eV, it missed the refractive index measured below the gap by 3% on average."}, "notes": ["Spin–orbit coupling, which is left out, splits a partly filled f shell, and may change the gap and this spectrum markedly.", "The onsets share the error of HSE06's gap. We have no test on such magnets, and in our tests on 44 magnetic insulators of 3d metals HSE06 missed the measured gap by 0.7 eV on average.", "Coordinates of k are in the reciprocal axes of the conventional cell.", "The remaining notes are on the crystal's structure and ground state.", "In our tests on UO₂, CeO₂ and CeF₃, the gap in r²SCAN+U was about 1 to 3 eV too narrow (against the measured gaps in Chen and Kaltsoyannis, J. Phys. Chem. C 126, 11426, 2022; Lukens et al., Chemical Science, 2023; and Itoh et al., Journal of Luminescence, 2009).", "r²SCAN+U can choose the wrong magnetic order, or give one to a crystal that really has none."], "caution": "Some of these results are doubtful; see the notes after them.", "values": {"refractive_index_at_long_wavelengths": 1.6, "electronic_permittivity": 2.57, "refractive_index_at_589_nm": 1.61, "refractive_index_at_589_nm_by_polarisation": {"along a": 1.61, "along b": 1.62, "along c": 1.61}, "birefringence_at_long_wavelengths": 0.013, "birefringence_at_589_nm": 0.013, "abbe_number": 85, "onset_of_direct_absorption_at_1_per_μm_eV": 6.76, "onset_above_band_gap_eV": 2.04, "onset_of_direct_absorption_at_10_per_μm_eV": 8.24, "direct_absorption_at_589_nm_per_μm": 0, "efficiency_of_an_ideal_solar_cell_0.5_μm_thick_by_direct_absorption_percent": 0.0}, "structure": {"cell": {"a": 8.594, "b": 5.3, "c": 12.707}, "sites": [["Na", "4c", 0.1183, 0.25, 0.0781], ["Ce", "4c", 0.1845, 0.25, 0.7635], ["P", "4c", 0.0142, 0.25, 0.3184], ["P", "4c", 0.2649, 0.25, 0.4671], ["O", "4c", 0.0824, 0.25, 0.4357], ["O", "4c", 0.2655, 0.25, 0.5859], ["O", "4c", 0.3394, 0.25, 0.1767], ["O", "8d", 0.0704, 0.0077, 0.2652], ["O", "8d", 0.1608, 0.5136, 0.9217]], "relaxed_in": "r²SCAN+U (U = 1 eV on Ce)", "starting_structure": "a calculated one from the Materials Project"}, "ground_state": {"method": "r²SCAN+U", "program": "dft", "energy_above_hull_meV_per_atom": 1, "magnetic_order": "ferromagnetic", "kind_of_order_is_decided_in_this_method": false}, "notes_on_the_results": {"notes": ["Every transition is moved up by 2.76 eV, which makes the least direct gap 4.72 eV, as in HSE06. That is also its band gap.", "The transition across r²SCAN+U's least direct gap, at the zone-boundary point k = (0, 0.5, 0), is forbidden or nearly so: its Kane energy 2|p|²/m is under 0.01 eV. No transition at that point up to 3.0 eV higher has a mean Kane energy of 1 eV.", "Direct absorption that is under 1 per μm, but can still matter in a thick piece, begins at the least direct gap of 4.72 eV.", "Some polarisation reaches 1 per μm at 4.85 eV, but from 4.90 to 6.67 eV none does, and only at 7.20 eV do they all. By axis, it is first reached at 6.67 eV along a, 7.14 eV along b and 4.85 eV along c. In between, the strongest absorption falls back to 0.00 per μm, at 5.16 eV.", "Up to 12 eV, the mean ε₂, smoothed by 0.1 eV, has peaks of 0.55 at 8.4 eV and 0.56 at 9.2 eV.", "The shift exceeds the gap that it corrects, so the strength of the absorption near the edge is uncertain. Where that absorption is strong, the index is uncertain too, even at long wavelengths. In a magnet one shift for all transitions is crude, and those within an ion's own shell, which colour many such crystals, are missing. r²SCAN+U misplaces the f levels of Ce, so the transitions from or to them are unreliable.", "A weaker band lies below the main absorption, and the onset at 1 per μm may be either's.", "The remaining notes are on the crystal's structure and ground state.", "The magnetic order is undecided, since the lowest states are too close to rank with confidence.", "The gap depends on the order: in r²SCAN+U and on the same k-points, another state, with opposed spins and no net moment, has a gap that is 0.07 eV wider."]}, "run_times": {"this_property": ["HSE06 single point with band energies (44 atoms, 18 k-points, bands at 7 k-points, spin-polarised): 12 min on 32 vCPUs (AMD EPYC).", "r²SCAN+U single point with independent-particle optics, 2 runs (44 atoms, 60 k-points, spin-polarised): 2.3 min (1 k-point for the optics, 109 empty bands) and 33 min (174 empty bands, k·p interpolation between the k-points) on 16 vCPUs (AMD EPYC).", "Together these used 16 vCPU-hours."]}}